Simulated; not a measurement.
{"formula": "CaRh2Zn3", "space_group": "P6/mmm", "property": "relaxed structure and formation energy", "method": {"name": "r²SCAN", "program": "dft", "known_error": "On alloys and other crystals with few anions or none in our tests, it missed measured formation enthalpies by 0.05 eV per atom and volumes by 1.5% on average. Its competing phases and elements may have used any of our builds. Put on one zero, their energies agreed within 0.13 meV per atom in nine of ten, but about one magnetic run in fifty ended in another state."}, "notes": ["A learned potential took the relaxation's first steps, and DFT finished it. No distortion of lower symmetry was looked for, except any that an order of spins or orbitals brings, so the crystal may be unstable against one.", "The hull is built from a list of measured and predicted phases of these elements, in the same method. Most of those were relaxed by a learned potential and then loosely by DFT, which in a few left the potential's cell as it was.", "In our tests the cohesive energies of 22 transition metals missed by 0.4 eV per atom on average, and a compound carries its elements' errors in proportion.", "The states at the Fermi level are averaged over about 0.1 eV.", "A label such as Ca1 counts that element's sites, in the structure's order.", "The formation energy is relative to fcc Ca, fcc Rh and hcp Zn."], "caution": "Some of these results are doubtful; see the notes after them.", "structure": {"cell": {"a": 9.319, "c": 4.044}, "sites": [["Ca", "1a", 0, 0, 0], ["Ca", "2d", "1/3", "2/3", 0.5], ["Rh", "6l", 0.1862, 0.3724, 0], ["Zn", "3f", 0.5, 0, 0], ["Zn", "6k", 0.2949, 0, 0.5]], "relaxed_in": "r²SCAN", "before_relaxation": {"source": "a guess, made by putting other elements into another crystal's structure, and relaxing or resizing it with learned potentials", "space_group": "P6/mmm", "cell": {"a": 9.302, "c": 4.062}, "sites": [["Ca", "1a", 0, 0, 0], ["Ca", "2d", "1/3", "2/3", 0.5], ["Rh", "6l", 0.1868, 0.3736, 0], ["Zn", "3f", 0.5, 0, 0], ["Zn", "6k", 0.2938, 0, 0.5]]}}, "values": {"formation_energy_eV_per_atom": -0.538, "energy_above_hull_meV_per_atom": 0, "cohesive_energy_eV_per_atom": 3.43, "band_gap_eV": 0.0, "states_at_fermi_level_per_eV_per_atom": 0.29, "unenhanced_sommerfeld_coefficient_mJ_per_K2_per_mol_of_atoms": 0.67, "density_g_per_cm3": 7.24, "volume_Å3_per_atom": 16.9, "magnetic_order": "none", "dimensions_of_bonding": 3, "is_polar": false, "nearest_neighbours_Å": {"Rh–Zn": 2.52, "Ca–Rh": 3.01}, "neighbours": {"Ca1": "6 Rh at 3.01 Å and 12 Zn at 3.41 Å", "Ca2": "6 Rh at 3.12 Å and 12 Zn (6 at 3.30 and 6 at 3.37 Å)", "Rh": "6 Zn (4 at 2.52 and 2 at 2.55 Å), 2 Rh at 3.01 Å and 3 Ca (1 at 3.01 and 2 at 3.12 Å)", "Zn1": "4 Rh at 2.55 Å, 4 Zn at 2.78 Å and 4 Ca at 3.37 Å", "Zn2": "4 Rh at 2.52 Å, 4 Zn (2 at 2.75 and 2 at 2.78 Å) and 4 Ca (2 at 3.30 and 2 at 3.41 Å)"}, "lowest_mixture_of_other_formulas": [{"formula": "RhZn2", "space_group": "Cmcm", "share_of_atoms": 0.5, "formation_energy_eV_per_atom": -0.428, "structure_is_from": "Alexandria"}, {"formula": "CaRhZn", "space_group": "Imma", "share_of_atoms": 0.5, "formation_energy_eV_per_atom": -0.511, "structure_is_from": "Alexandria"}], "energy_above_that_mixture_meV_per_atom": -68}, "notes_on_the_results": {"notes": ["Learned potentials relaxed some other structures of this formula and put them higher, and DFT didn't calculate them, so one may still be lower.", "The relaxed crystal is itself among the listed phases, one built by analogy with a form of CaRh₂Cd₃.", "No lower state came from starting with parallel spins.", "Its electrons could fill whole bands, but these overlap the next by at least 1.68 eV."]}, "run_times": {"relaxation_and_ground_state": ["The learned potential PET-MAD, first guess at the structure, which DFT may not use (18 atoms): 11 s on 4 vCPUs (Intel Xeon).", "r²SCAN single point, 5 runs (18 atoms): from 21 s (144 k-points, light settings) to 59 s (144 k-points, spin-polarised, light settings) on 4 vCPUs (Intel Xeon), summing to 3.5 min.", "r²SCAN relaxation, 2 runs (18 atoms, 4 steps): 16 s (144 k-points) and 24 s (324 k-points) on 16 vCPUs (Intel Xeon).", "r²SCAN single point with band energies (18 atoms, 250 k-points, bands at 92 k-points): 27 s on 16 vCPUs (Intel Xeon).", "Together these used 32 vCPU-minutes."]}}